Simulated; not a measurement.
{"material": "amorphous Hf₀.₆Nb₀.₄O₂.₂ on monolayer MoS₂", "family": "amorphous insulators on monolayer channels", "design": {"channel": "MoS2", "host": "Hf", "guest": "Nb", "share": 0.4, "nitrogen": 0}, "what": "one periodic stack of amorphous Hf₀.₆Nb₀.₄O₂.₂ and monolayer MoS₂, with two interfaces", "formula": "Hf21Mo12Nb14H8O81S24", "method": "A stack is periodic, with one perfect trigonal prismatic sheet of 12 formula units between the two faces of a film of the insulator. The film was melted and quenched alone by the learned potential PET-MAD, with every mass set to 25 u, and four hydrogens on each face, which extra anions balance (two H₂O in an oxide). Restraints kept it within 21 Å, the anions apart, and each hydrogen on an anion near its face. That potential, with D3's dispersion, laid the sheet on the film and set the stack's height. Then r²SCAN+rVV10 relaxed its atoms for up to about eight steps at Γ, and r²SCAN at one other k-point lined up the sheet and the film's middle by the potentials at their atoms. The insulator's edges are medians over 6 cells of the glass alone, which PET-MAD quenched and r²SCAN relaxed. They are from PBE0 with 1/ε∞ of exact exchange, in one snapshot of PET-MAD's zero-point and 300 K vibrations. The sheet is cut from the 2H crystal, as r²SCAN+rVV10 relaxes that. Its edges are the free sheet's in HSE06, each moved as spin–orbit coupling moves r²SCAN's. The code is our DFT code, but for the crystal, the spin–orbit shifts and the glass's ε∞, which are VASP's.", "check_against_measurements": {"summary": "This method failed its check, against 20 barriers for holes by photoemission on MoS₂ and WS₂ of one or more layers. A change of insulator was 1.31 eV off (root mean square), where 0.5 was allowed and predicting no change gives 1.28. The values were 1.0 eV off, and the worst, one each of TiO₂ and ZnO, 2.5 eV. Three changes of channel on silica were 0.95 eV off, against 0.57. Six conduction edges by internal photoemission were from 0.4 eV too low to 1.4 eV too high. These figures are from before hydrogen was tethered to the anions in the melt. The channel's gap, which the barrier for electrons subtracts, is unchecked, as are the density, the permittivity and the bonds.", "properties": {}}, "caveats": ["The barriers rest on the dipoles of the film's faces, which the potential and the assumed amount of hydrogen set, and the standard errors leave that out. The potential feels no long-range field, and nothing keeps a film unpolarised. So a stack's barriers are for the film's middle, between faces whose own can differ by 2 eV. An insulator that is grown on a sheet may meet it quite differently, and its screening of the sheet's gap isn't included.", "A stack has a gap if r²SCAN gives it over 0.3 eV at its one k-point. The others are averaged in, and the mean is unsound if they are the majority.", "By our own rule, a cell is partly crystallised if its cations' strongest Bragg peak is over half a perfect crystal's. Glassy ones have 0.15 to 0.4 of it, and some lie between.", "The hybrid's gaps of these glasses can miss those of real films by about 2 eV either way. Silica's is 9.9 eV against a measured 8.9 (Afanas'ev and Stesmans, 2000).", "The quick quench leaves defects in some films, such as molecules of water, or silicon with under four anions."], "against_photoemission": "This very pair wasn't compared. In the check's Hf₀.₆₄Al₀.₃₆O₁.₈₂ on multilayer MoS₂, the barrier for holes is 0.34 eV below one group's measured value. In the check's HfO₂ on multilayer MoS₂, the barrier for holes is 0.19 eV above the median of 2 series of measurements (whose values span 0.2 eV). This design may miss by another amount.", "this_stack": {"electron_barrier_ev": 0.949, "hole_barrier_ev": 2.478, "r2scan_gap_at_one_k_point_ev": 1.693}, "mean_of_all_stacks": {"electron_barrier_ev": 1.162, "hole_barrier_ev": 2.266, "percent_with_a_gap": 100.0}, "partly_crystallised": false, "strongest_bragg_peak_of_the_cations": 0.257, "closest_pair_across_without_hydrogen": {"atoms": "S–O", "angstrom": 2.88}, "hydrogens_on_no_anion": 0, "oxygens_with_two_or_more_hydrogens": 1, "quench_ps": 13.8, "structure_from_learned_potential": {"lattice_angstrom": [[11.0, 0.0, 0.0], [-5.5, 9.526, 0.0], [0.0, 0.0, 23.256]], "sites_fractional": [["Mo", 0.1817, 0.6692, 0.0715], ["S", 0.8482, 0.3361, 0.0053], ["S", 0.8482, 0.3356, 0.1383], ["Mo", 0.3498, 0.0024, 0.0728], ["S", 0.0145, 0.6697, 0.0051], ["S", 0.0152, 0.6685, 0.1387], ["Mo", 0.1827, 0.1694, 0.0721], ["S", 0.8463, 0.8332, 0.0059], ["S", 0.848, 0.8355, 0.1393], ["Mo", 0.3505, 0.5025, 0.0717], ["S", 0.0157, 0.1681, 0.0048], ["S", 0.015, 0.1694, 0.1386], ["Mo", 0.5153, 0.8345, 0.0723], ["S", 0.1834, 0.5025, 0.0051], ["S", 0.1838, 0.5035, 0.1371], ["Mo", 0.5158, 0.3357, 0.0723], ["S", 0.1841, 0.0029, 0.0064], ["S", 0.1821, 0.0026, 0.1392], ["Mo", 0.681, 0.6679, 0.0727], ["S", 0.3493, 0.3352, 0.0051], ["S", 0.349, 0.3363, 0.1389], ["Mo", 0.8485, 0.0013, 0.0717], ["S", 0.5163, 0.6687, 0.005], ["S", 0.5147, 0.6685, 0.1392], ["Mo", 0.6822, 0.1688, 0.0719], ["S", 0.3492, 0.8363, 0.0054], ["S", 0.3477, 0.8342, 0.1389], ["Mo", 0.8482, 0.5021, 0.072], ["S", 0.5154, 0.1688, 0.0054], ["S", 0.5166, 0.1693, 0.1394], ["Mo", 0.0146, 0.8352, 0.0723], ["S", 0.6819, 0.5024, 0.0055], ["S", 0.6825, 0.5021, 0.1393], ["Mo", 0.0149, 0.3354, 0.0715], ["S", 0.6817, 0.0014, 0.0051], ["S", 0.6834, 0.0028, 0.1386], ["Nb", 0.3045, 0.274, 0.5421], ["O", 0.7734, 0.0466, 0.4726], ["O", 0.7493, 0.3145, 0.7664], ["Nb", 0.9591, 0.5974, 0.6482], ["O", 0.3585, 0.8451, 0.4893], ["Nb", 0.5819, 0.0567, 0.3091], ["Hf", 0.6719, 0.4447, 0.5661], ["O", 0.0825, 0.4975, 0.3764], ["O", 0.264, 0.0549, 0.4483], ["O", 0.1581, 0.8044, 0.4011], ["O", 0.0537, 0.5034, 0.604], ["Nb", 0.679, 0.3, 0.4439], ["O", 0.5662, 0.0271, 0.8045], ["Hf", 0.7862, 0.68, 0.782], ["O", 0.6092, 0.8814, 0.6729], ["O", 0.0169, 0.252, 0.3529], ["O", 0.4219, 0.7617, 0.8709], ["O", 0.0109, 0.2212, 0.4588], ["O", 0.2766, 0.364, 0.4743], ["O", 0.0174, 0.0064, 0.4026], ["O", 0.0177, 0.4091, 0.2515], ["O", 0.5212, 0.6307, 0.6587], ["Hf", 0.9134, 0.0734, 0.5385], ["O", 0.13, 0.8435, 0.5268], ["O", 0.2829, 0.9633, 0.764], ["O", 0.2694, 0.468, 0.8596], ["Nb", 0.3002, 0.8642, 0.5711], ["Hf", 0.7283, 0.686, 0.4721], ["O", 0.3785, 0.4705, 0.5666], ["O", 0.5485, 0.1034, 0.4587], ["O", 0.3478, 0.7093, 0.5799], ["O", 0.0011, 0.4724, 0.7044], ["O", 0.5478, 0.4095, 0.6349], ["Hf", 0.061, 0.9174, 0.6004], ["O", 0.246, 0.4943, 0.6661], ["O", 0.3294, 0.5765, 0.4177], ["O", 0.9155, 0.7208, 0.4351], ["O", 0.7684, 0.0384, 0.3175], ["O", 0.5743, 0.5651, 0.4121], ["Hf", 0.0367, 0.3385, 0.6577], ["O", 0.7877, 0.195, 0.8825], ["O", 0.5661, 0.3274, 0.3915], ["Hf", 0.5779, 0.9421, 0.5016], ["O", 0.9788, 0.887, 0.7872], ["O", 0.3508, 0.4495, 0.7586], ["O", 0.8721, 0.5843, 0.8295], ["O", 0.0151, 0.9305, 0.9048], ["O", 0.9256, 0.6346, 0.7253], ["O", 0.2409, 0.2503, 0.6196], ["Hf", 0.7179, 0.7779, 0.6286], ["O", 0.977, 0.2665, 0.5709], ["O", 0.7464, 0.2974, 0.5291], ["O", 0.7024, 0.9401, 0.5708], ["O", 0.8114, 0.172, 0.6583], ["O", 0.708, 0.2437, 0.2819], ["Nb", 0.9518, 0.4269, 0.5336], ["O", 0.8865, 0.7349, 0.6268], ["Hf", 0.166, 0.3236, 0.7997], ["Nb", 0.1246, 0.9703, 0.8465], ["O", 0.9005, 0.4653, 0.4529], ["Nb", 0.9836, 0.5285, 0.7885], ["O", 0.2829, 0.3261, 0.3606], ["Hf", 0.3636, 0.9635, 0.4127], ["O", 0.0304, 0.5053, 0.8866], ["O", 0.7865, 0.8083, 0.7122], ["O", 0.473, 0.2826, 0.5337], ["O", 0.6369, 0.6761, 0.8315], ["O", 0.5533, 0.1405, 0.6802], ["Nb", 0.7553, 0.1612, 0.8027], ["Nb", 0.6294, 0.0424, 0.6403], ["O", 0.6767, 0.6394, 0.5575], ["O", 0.8421, 0.0652, 0.7737], ["O", 0.1299, 0.4931, 0.4912], ["O", 0.5423, 0.7405, 0.4829], ["O", 0.7344, 0.8371, 0.4025], ["O", 0.5223, 0.9487, 0.2499], ["O", 0.2891, 0.0265, 0.5988], ["O", 0.7718, 0.239, 0.3916], ["O", 0.5544, 0.3902, 0.2826], ["O", 0.0815, 0.2276, 0.7161], ["O", 0.1738, 0.1585, 0.8283], ["Hf", 0.8713, 0.061, 0.397], ["Hf", 0.3818, 0.4103, 0.6716], ["O", 0.8876, 0.534, 0.3357], ["O", 0.9959, 0.3527, 0.8019], ["Hf", 0.3427, 0.5827, 0.5101], ["O", 0.1137, 0.0865, 0.5306], ["O", 0.5105, 0.9001, 0.381], ["O", 0.9206, 0.9889, 0.6232], ["Hf", 0.3551, 0.8661, 0.8125], ["O", 0.5156, 0.0132, 0.5691], ["O", 0.1182, 0.9894, 0.6827], ["O", 0.1309, 0.7648, 0.6255], ["Hf", 0.4402, 0.6143, 0.818], ["Nb", 0.0728, 0.9214, 0.4594], ["O", 0.6368, 0.5115, 0.7442], ["O", 0.4073, 0.7337, 0.7593], ["O", 0.4224, 0.0614, 0.3378], ["Hf", 0.904, 0.3495, 0.3182], ["Nb", 0.4916, 0.4367, 0.3491], ["O", 0.1591, 0.6755, 0.7959], ["Hf", 0.9557, 0.0026, 0.7222], ["Hf", 0.3284, 0.0497, 0.6888], ["Hf", 0.3897, 0.7055, 0.6725], ["O", 0.6923, 0.4818, 0.4791], ["Nb", 0.1468, 0.3768, 0.4154], ["Hf", 0.5243, 0.7218, 0.3855], ["O", 0.3789, 0.887, 0.6578], ["O", 0.8992, 0.5613, 0.5567], ["O", 0.4052, 0.249, 0.7146], ["Hf", 0.6265, 0.3498, 0.7069], ["Nb", 0.9968, 0.6119, 0.3986], ["O", 0.2567, 0.9162, 0.873], ["O", 0.8965, 0.8777, 0.5097], ["O", 0.774, 0.4228, 0.6415], ["O", 0.4962, 0.5969, 0.3168], ["H", 0.2216, 0.2509, 0.335], ["H", 0.7826, 0.9959, 0.2838], ["H", 0.084, 0.4407, 0.2204], ["H", 0.6077, 0.3402, 0.2799], ["H", 0.1201, 0.5061, 0.8864], ["H", 0.0422, 0.584, 0.9094], ["H", 0.8692, 0.2814, 0.8949], ["H", 0.4134, 0.7569, 0.9121]]}, "structure_after_r2scan": {"lattice_angstrom": [[11.0, 0.0, 0.0], [-5.5, 9.526, 0.0], [0.0, 0.0, 23.256]], "sites_fractional": [["Mo", 0.1925, 0.6547, 0.0739], ["S", 0.8586, 0.3209, 0.0073], ["S", 0.8581, 0.3198, 0.1407], ["Mo", 0.3598, 0.988, 0.0748], ["S", 0.0257, 0.6558, 0.0073], ["S", 0.0261, 0.6545, 0.1414], ["Mo", 0.1929, 0.1547, 0.0742], ["S", 0.8579, 0.8194, 0.0076], ["S", 0.8594, 0.8216, 0.1418], ["Mo", 0.3605, 0.4878, 0.0739], ["S", 0.0261, 0.1541, 0.0066], ["S", 0.0257, 0.1546, 0.1413], ["Mo", 0.5262, 0.8205, 0.0745], ["S", 0.1932, 0.4878, 0.0068], ["S", 0.1939, 0.488, 0.14], ["Mo", 0.5262, 0.3207, 0.0744], ["S", 0.1942, 0.9883, 0.0079], ["S", 0.193, 0.9885, 0.1419], ["Mo", 0.6926, 0.654, 0.0749], ["S", 0.36, 0.3208, 0.0068], ["S", 0.3597, 0.3212, 0.1414], ["Mo", 0.8594, 0.9874, 0.0739], ["S", 0.5271, 0.6545, 0.007], ["S", 0.5258, 0.6539, 0.1419], ["Mo", 0.6921, 0.1536, 0.074], ["S", 0.3599, 0.8215, 0.0073], ["S", 0.3586, 0.8199, 0.1413], ["Mo", 0.8591, 0.4877, 0.0742], ["S", 0.5255, 0.1539, 0.007], ["S", 0.5266, 0.1545, 0.1418], ["Mo", 0.0261, 0.822, 0.0745], ["S", 0.6924, 0.4878, 0.0072], ["S", 0.693, 0.487, 0.1418], ["Mo", 0.0255, 0.3205, 0.0738], ["S", 0.6922, 0.9868, 0.0068], ["S", 0.6936, 0.9876, 0.1412], ["Nb", 0.302, 0.2756, 0.5405], ["O", 0.7715, 0.0522, 0.4728], ["O", 0.7461, 0.3181, 0.7656], ["Nb", 0.956, 0.6005, 0.648], ["O", 0.3561, 0.8523, 0.4887], ["Nb", 0.5838, 0.0679, 0.3097], ["Hf", 0.6688, 0.4484, 0.5654], ["O", 0.081, 0.5045, 0.3771], ["O", 0.2629, 0.0619, 0.4497], ["O", 0.156, 0.8115, 0.4011], ["O", 0.0494, 0.5056, 0.6035], ["Nb", 0.6772, 0.3065, 0.4427], ["O", 0.5626, 0.0294, 0.8028], ["Hf", 0.78, 0.6808, 0.7814], ["O", 0.6041, 0.8831, 0.6724], ["O", 0.0153, 0.2579, 0.3511], ["O", 0.4148, 0.7629, 0.8702], ["O", 0.0065, 0.2317, 0.4579], ["O", 0.2723, 0.3668, 0.4728], ["O", 0.0141, 0.0152, 0.405], ["O", 0.0243, 0.4274, 0.2527], ["O", 0.5175, 0.6328, 0.6574], ["Hf", 0.9092, 0.0757, 0.539], ["O", 0.126, 0.8466, 0.5266], ["O", 0.2777, 0.9628, 0.7623], ["O", 0.2619, 0.4687, 0.8582], ["Nb", 0.2973, 0.8689, 0.5698], ["Hf", 0.7251, 0.6901, 0.4722], ["O", 0.3751, 0.472, 0.565], ["O", 0.5469, 0.1112, 0.458], ["O", 0.3452, 0.7134, 0.5783], ["O", 0.9995, 0.4769, 0.7039], ["O", 0.5428, 0.4089, 0.6333], ["Hf", 0.0559, 0.9191, 0.5999], ["O", 0.2426, 0.4967, 0.6643], ["O", 0.3283, 0.582, 0.4171], ["O", 0.9122, 0.7255, 0.4349], ["O", 0.7646, 0.0406, 0.3172], ["O", 0.5714, 0.5701, 0.4115], ["Hf", 0.0324, 0.3415, 0.6573], ["O", 0.782, 0.1949, 0.8819], ["O", 0.5674, 0.3355, 0.3893], ["Hf", 0.5754, 0.9467, 0.5007], ["O", 0.9717, 0.8869, 0.7883], ["O", 0.3453, 0.4526, 0.7575], ["O", 0.8622, 0.5823, 0.829], ["O", 0.024, 0.9458, 0.9062], ["O", 0.9218, 0.6372, 0.7252], ["O", 0.2411, 0.2525, 0.6179], ["Hf", 0.7145, 0.7811, 0.6285], ["O", 0.976, 0.2704, 0.57], ["O", 0.7442, 0.3011, 0.5281], ["O", 0.6974, 0.9418, 0.5701], ["O", 0.8061, 0.1765, 0.6562], ["O", 0.7109, 0.2531, 0.2811], ["Nb", 0.9491, 0.4297, 0.5328], ["O", 0.8824, 0.7367, 0.6261], ["Hf", 0.1605, 0.3251, 0.7983], ["Nb", 0.1239, 0.974, 0.8458], ["O", 0.8961, 0.4679, 0.4513], ["Nb", 0.9779, 0.5303, 0.7886], ["O", 0.2797, 0.335, 0.3582], ["Hf", 0.3611, 0.971, 0.4124], ["O", 0.0235, 0.5032, 0.8866], ["O", 0.7834, 0.8127, 0.7115], ["O", 0.4721, 0.2872, 0.5311], ["O", 0.6298, 0.6766, 0.8298], ["O", 0.5487, 0.1424, 0.6803], ["Nb", 0.7517, 0.1646, 0.8022], ["Nb", 0.6235, 0.044, 0.6401], ["O", 0.6727, 0.6418, 0.5571], ["O", 0.8385, 0.0698, 0.7721], ["O", 0.1282, 0.5002, 0.4907], ["O", 0.54, 0.7447, 0.4822], ["O", 0.7328, 0.8436, 0.4023], ["O", 0.523, 0.9578, 0.2517], ["O", 0.2856, 0.0302, 0.5977], ["O", 0.7702, 0.2403, 0.3902], ["O", 0.555, 0.4013, 0.2813], ["O", 0.0785, 0.2301, 0.7143], ["O", 0.1705, 0.1594, 0.8231], ["Hf", 0.8663, 0.0687, 0.3965], ["Hf", 0.3795, 0.4132, 0.6711], ["O", 0.8858, 0.5414, 0.3357], ["O", 0.9896, 0.3537, 0.8005], ["Hf", 0.3402, 0.5855, 0.5093], ["O", 0.1089, 0.0883, 0.5298], ["O", 0.5111, 0.9085, 0.3836], ["O", 0.9162, 0.9914, 0.6223], ["Hf", 0.3526, 0.8697, 0.8117], ["O", 0.513, 0.0182, 0.5683], ["O", 0.1136, 0.9904, 0.682], ["O", 0.1286, 0.7668, 0.6252], ["Hf", 0.4326, 0.616, 0.8173], ["Nb", 0.0701, 0.9278, 0.4592], ["O", 0.6321, 0.5161, 0.7408], ["O", 0.4001, 0.7346, 0.7578], ["O", 0.4212, 0.068, 0.3379], ["Hf", 0.9053, 0.3596, 0.3177], ["Nb", 0.4898, 0.4446, 0.3478], ["O", 0.1524, 0.6781, 0.7963], ["Hf", 0.9537, 0.0044, 0.7234], ["Hf", 0.3242, 0.0527, 0.6881], ["Hf", 0.386, 0.7074, 0.6712], ["O", 0.6904, 0.4868, 0.478], ["Nb", 0.1445, 0.3824, 0.4139], ["Hf", 0.5228, 0.7288, 0.3853], ["O", 0.3761, 0.8905, 0.6563], ["O", 0.8975, 0.5651, 0.5554], ["O", 0.4019, 0.2516, 0.7142], ["Hf", 0.6233, 0.3527, 0.7062], ["Nb", 0.9942, 0.6193, 0.3985], ["O", 0.256, 0.9202, 0.8721], ["O", 0.8934, 0.8801, 0.5103], ["O", 0.7709, 0.4278, 0.6409], ["O", 0.4947, 0.6047, 0.3162], ["H", 0.218, 0.2683, 0.3296], ["H", 0.7743, 0.9932, 0.2841], ["H", 0.0983, 0.452, 0.2251], ["H", 0.614, 0.3576, 0.2783], ["H", 0.1127, 0.5028, 0.8864], ["H", 0.0356, 0.5801, 0.911], ["H", 0.8583, 0.2828, 0.8965], ["H", 0.4, 0.7573, 0.9112]]}, "definitions": "The barrier for holes is the channel's valence edge less the insulator's, and that for electrons is the insulator's conduction edge less the channel's. By our own rule, the glass's valence edge passes over one filled level for every 20 anions, which in oxides usually puts it 0.2 to 0.7 eV under the highest, and with nitrogen can put it further. Its conduction edge passes over up to as many empty levels that are spread over fewer than ten atoms.", "run_times": ["r²SCAN and HSE06 on the channel in our DFT code, 2 runs (3 to 12 atoms): 8 to 30 s each on 16 vCPUs (AMD EPYC, Intel Xeon).", "melt, quench and vibrations of the glass with PET-MAD, 6 runs (96 atoms): 1,964 to 2,461 s each on 4 vCPUs (AMD EPYC).", "r²SCAN relaxation of the glass in our DFT code, 6 runs (96 atoms): 124 to 821 s each on 16 vCPUs (AMD EPYC).", "levels of the glass in our DFT code, once with HSE06 and twice with dielectric-dependent PBE0, 6 runs (96 atoms): 454 to 756 s each on 16 vCPUs (AMD EPYC, Intel Xeon).", "melt and quench of the film with PET-MAD, 16 runs (124 atoms): 992 to 2,353 s each on 4 vCPUs (AMD EPYC, Intel Xeon).", "relaxation of the sheet on the film with PET-MAD and D3, 16 runs (160 atoms): 532 to 794 s each on 4 vCPUs (AMD EPYC).", "r²SCAN+rVV10 relaxation of the stack in our DFT code, 16 runs (160 atoms): 77 to 261 s each on 16 vCPUs (AMD EPYC, Intel Xeon)."]}